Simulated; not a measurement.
{"formula": "Cr7Al45", "space_group": "C2/m", "property": "surface energy and work function", "of": {"face": "(1 0 0)", "termination": "half a plane of Cr, with Al at 0.51 Å beneath it as cut"}, "method": {"name": "r²SCAN on a slab", "program": "dft"}, "notes": ["The cut leaves half of one plane on each side, and a face that ends in a whole plane can have very different values.", "The cut breaks 34.4 Al–Al (2.65 to 3.00 Å) and 14.7 Cr–Al (2.49 to 2.87 Å) bonds per nm², for the two new faces together.", "The slab is bare and stoichiometric. A learned potential (PET-OMat) chose its cut and starting positions, from which r²SCAN relaxed it.", "The remaining notes are on the crystal's structure and ground state.", "r²SCAN puts the magnetic metals Cr, Fe and Co too low in energy beside many of their compounds, so one that has been made can seem unstable, most of all where that element is among its competing phases.", "r²SCAN can give a metal moments that are too large, or that the real one lacks, and can choose the wrong order."], "caution": "Some of these results are doubtful; see the notes after them.", "values": {"surface_energy_J_per_m2": null, "work_function_eV": null}, "structure": {"cell": {"a": 20.454, "b": 7.501, "c": 10.857, "beta": 107.5}, "sites": [["Cr", "2a", 0, 0, 0], ["Cr", "4i", 0.2506, 0, 0.2395], ["Cr", "8j", 0.085, 0.3275, 0.4176], ["Al", "2d", 0, 0.5, 0.5], ["Al", "4i", 0.0806, 0, 0.4406], ["Al", "4i", 0.0893, 0, 0.8453], ["Al", "4i", 0.1287, 0, 0.1131], ["Al", "4i", 0.2243, 0, 0.992], ["Al", "4i", 0.292, 0, 0.5136], ["Al", "4i", 0.3741, 0, 0.3668], ["Al", "4i", 0.3851, 0, 0.7718], ["Al", "4i", 0.4775, 0, 0.243], ["Al", "8j", 0.0362, 0.1882, 0.2055], ["Al", "8j", 0.0455, 0.1963, 0.6222], ["Al", "8j", 0.0689, 0.3162, 0.9906], ["Al", "8j", 0.1646, 0.3068, 0.8534], ["Al", "8j", 0.1812, 0.187, 0.3543], ["Al", "8j", 0.1899, 0.1869, 0.6177], ["Al", "8j", 0.2066, 0.3118, 0.1339]], "relaxed_in": "r²SCAN", "starting_structure": "a calculated one from the Materials Project", "slab": {"atoms": 104, "thickness_A": 19.5, "surface_cell": {"a": 7.5, "b": 10.86, "gamma": 90.0}}}, "ground_state": {"method": "r²SCAN", "program": "dft", "energy_above_hull_meV_per_atom": 20, "magnetic_order": "antiferromagnetic"}, "notes_on_the_results": {"notes": ["The slab, or the cell that it's set against, may not have kept the crystal's state of spins and orbitals. So its figures are unreliable, and none is given as a value."], "on_the_method": {"known_error": "None applies, since it gives no value."}}, "run_times": {"this_property": ["The learned potential PET-OMat, first guess at the structure, which DFT may not use (104 atoms): 8 s on 4 vCPUs (AMD EPYC).", "The learned potential PET-OMat, screening and relaxations of candidate slabs, 6 runs: from 8 s (at most 96 atoms) to 2.2 min (at most 200 atoms, 3 faces) on 16 vCPUs, summing to 5.5 min.", "r²SCAN relaxation in a fixed cell, 6 runs (104 atoms, spin-polarised, cell with vacuum): from 38 min (10 k-points, 4 steps) to 1.9 h (20 k-points, 5 steps) on 16 vCPUs, summing to 6.8 h.", "r²SCAN relaxation in a fixed cell (104 atoms, 20 k-points, spin-polarised, cell with vacuum, 6 steps): 6.6 h on 32 vCPUs (AMD EPYC).", "r²SCAN single point, 6 runs (104 atoms, spin-polarised, cell with vacuum): from 31 min (24 k-points) to 54 min (40 k-points) on 16 vCPUs (AMD EPYC), summing to 4.0 h.", "r²SCAN single point, 4 runs (104 atoms, spin-polarised): from 26 min (168 k-points) to 75 min (40 k-points, cell with vacuum) on 32 vCPUs (AMD EPYC), summing to 2.7 h.", "r²SCAN relaxation in a fixed cell, with its SCF unconverged (104 atoms, 20 k-points, spin-polarised, cell with vacuum, 2 steps): 1.8 h on 16 vCPUs (AMD EPYC).", "Together these used 499 vCPU-hours.", "These runs were for 7 cuts of its faces together."]}}